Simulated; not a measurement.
{"formula": "TiIrZn", "space_group": "P-3m1", "property": "relaxed structure and formation energy", "method": {"name": "r²SCAN", "program": "dft", "known_error": "On alloys and other crystals with few anions or none in our tests, it missed measured formation enthalpies by 0.05 eV per atom and volumes by 1.5% on average. Its competing phases and elements may have used one too. Put on one zero, their energies agreed within 0.13 meV per atom in nine of ten, but about one magnetic run in fifty ended in another state."}, "notes": ["A learned potential took the relaxation's first steps, and DFT finished it. No distortion of lower symmetry was looked for, except any that an order of spins or orbitals brings, so the crystal may be unstable against one.", "The values with spin–orbit coupling rest on a further run, with no atom moved. All the others leave it out.", "The hull is built from a list of measured and predicted phases of these elements, in the same method. Most of those were relaxed by a learned potential and then loosely by DFT, which in a few left the potential's cell as it was.", "In our tests the cohesive energies of 22 transition metals missed by 0.4 eV per atom on average, and a compound carries its elements' errors in proportion.", "The states at the Fermi level are averaged over about 0.1 eV.", "A label such as Zn1 counts that element's sites, in the structure's order.", "The formation energy is relative to ω-Ti (lower in r²SCAN than its usual form), fcc Ir and hcp Zn.", "Our list of phases has no other structure of this formula, so none was compared."], "structure": {"cell": {"a": 4.361, "c": 5.295}, "sites": [["Ti", "2d", "1/3", "2/3", 0.1845], ["Ir", "2d", "1/3", "2/3", 0.6981], ["Zn", "1a", 0, 0, 0], ["Zn", "1b", 0, 0, 0.5]], "relaxed_in": "r²SCAN", "before_relaxation": {"source": "a calculated one from the Open Quantum Materials Database", "space_group": "P-3m1", "cell": {"a": 4.386, "c": 5.322}, "sites": [["Ti", "2d", "1/3", "2/3", 0.1851], ["Ir", "2d", "1/3", "2/3", 0.7006], ["Zn", "1a", 0, 0, 0], ["Zn", "1b", 0, 0, 0.5]]}}, "values": {"formation_energy_eV_per_atom": -0.708, "energy_above_hull_meV_per_atom": 0, "cohesive_energy_eV_per_atom": 5.13, "band_gap_eV": 0.0, "states_at_fermi_level_per_eV_per_atom": 0.23, "unenhanced_sommerfeld_coefficient_mJ_per_K2_per_mol_of_atoms": 0.55, "density_g_per_cm3": 11.63, "volume_Å3_per_atom": 14.53, "magnetic_order": "none", "formation_energy_with_spin_orbit_eV_per_atom": -0.699, "band_gap_with_spin_orbit_eV": 0.0, "states_at_fermi_level_with_spin_orbit_per_eV_per_atom": 0.21, "dimensions_of_bonding": 3, "is_polar": false, "nearest_neighbours_Å": {"Ti–Ir": 2.58, "Zn–Zn": 2.65}, "neighbours": {"Ti": "5 Ir (1 at 2.58, 3 at 2.59 and 1 at 2.72 Å), 6 Zn (3 at 2.70 and 3 at 3.02 Å) and 3 Ti at 3.19 Å", "Ir": "5 Ti (1 at 2.58, 3 at 2.59 and 1 at 2.72 Å) and 6 Zn (3 at 2.73 and 3 at 2.98 Å)", "Zn1": "2 Zn at 2.65 Å, 6 Ti at 2.70 Å and 6 Ir at 2.98 Å", "Zn2": "2 Zn at 2.65 Å, 6 Ir at 2.73 Å and 6 Ti at 3.02 Å"}, "shortest_distances_of_other_pairs_Å": {"Ir–Ir": 3.28}, "lowest_mixture_of_other_formulas": [{"formula": "TiIrZn2", "space_group": "Pmmn", "share_of_atoms": 0.667, "formation_energy_eV_per_atom": -0.534, "structure_is_from": "Alexandria"}, {"formula": "TiIr", "space_group": "Cmmm", "share_of_atoms": 0.333, "formation_energy_eV_per_atom": -0.957, "structure_is_from": "OQMD"}], "energy_above_that_mixture_meV_per_atom": -33}, "notes_on_the_results": {"notes": ["The relaxed crystal is itself among the listed phases, one from OQMD.", "No lower state came from starting with parallel spins.", "It has no gap, as the valence and conduction bands overlap, by at least 0.58 eV.", "With spin–orbit coupling it has no gap, as the valence and conduction bands overlap by at least 0.54 eV. Without it there is none, as they overlap by at least 0.58 eV. The two overlaps come from different k-points, so a change in them needn't all be the coupling's."]}, "run_times": {"relaxation_and_ground_state": ["The learned potential PET-MAD, first guess at the structure, which DFT may not use (6 atoms): 12 s on 4 vCPUs (AMD EPYC).", "r²SCAN single point, 5 runs (6 atoms): from 7 s (448 k-points, light settings) to 14 s (1,152 k-points) on 4 vCPUs (AMD EPYC), summing to 51 s.", "r²SCAN relaxation (6 atoms, 525 k-points, 6 steps): 17 s on 4 vCPUs (AMD EPYC).", "r²SCAN single point with band energies, 2 runs (6 atoms, 486 k-points): 8 s (bands at 33 k-points) and 16 s (bands at 250 k-points) on 4 vCPUs (AMD EPYC).", "r²SCAN single point with band energies (6 atoms, 486 k-points, bands at 888 k-points): 10 s on 16 vCPUs (AMD EPYC).", "r²SCAN single point with density of states (6 atoms, 288 k-points, 2,304-point k-mesh for the density of states): 14 s on 4 vCPUs (AMD EPYC).", "r²SCAN+SOC single point with density of states (6 atoms, 288 k-points, 2,304-point k-mesh for the density of states): 24 s on 16 vCPUs (AMD EPYC).", "r²SCAN+SOC single point with band energies (6 atoms, 288 k-points, bands at 12 k-points): 19 s on 4 vCPUs (AMD EPYC).", "Together these used 18 vCPU-minutes."]}}